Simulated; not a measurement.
{"formula": "SrLaAuGe", "space_group": "F-43m", "property": "relaxed structure and formation energy", "method": {"name": "r²SCAN", "program": "dft", "known_error": "On alloys and other crystals with few anions or none in our tests, it missed measured formation enthalpies by 0.05 eV per atom and volumes by 1.5% on average. Its competing phases and elements may have used any of our builds. Put on one zero, their energies agreed within 0.13 meV per atom in nine of ten, but about one magnetic run in fifty ended in another state."}, "notes": ["A learned potential took the relaxation's first steps, and DFT finished it. No distortion of lower symmetry was looked for, except any that an order of spins or orbitals brings, so the crystal may be unstable against one.", "The values with spin–orbit coupling rest on a further run, with no atom moved. All the others leave it out.", "The hull is built from a list of measured and predicted phases of these elements, in the same method. Most of those were relaxed by a learned potential and then loosely by DFT, which in a few left the potential's cell as it was.", "In our tests the cohesive energies of 22 transition metals missed by 0.4 eV per atom on average, and a compound carries its elements' errors in proportion.", "Our list of phases has no other structure of this formula, so none was compared."], "caution": "Some of these results are doubtful; see the notes after them.", "structure": {"cell": {"a": 7.583}, "sites": [["Sr", "4a", 0, 0, 0], ["La", "4b", 0.5, 0.5, 0.5], ["Au", "4c", 0.25, 0.25, 0.25], ["Ge", "4d", 0.75, 0.75, 0.75]], "relaxed_in": "r²SCAN", "before_relaxation": {"source": "a calculated one from the Alexandria database", "space_group": "F-43m", "cell": {"a": 7.617}, "sites": [["Sr", "4a", 0, 0, 0], ["La", "4b", 0.5, 0.5, 0.5], ["Au", "4c", 0.25, 0.25, 0.25], ["Ge", "4d", 0.75, 0.75, 0.75]]}}, "values": {"formation_energy_eV_per_atom": -0.813, "energy_above_hull_meV_per_atom": 83, "cohesive_energy_eV_per_atom": 4.07, "band_gap_eV": 0.0, "states_at_fermi_level_per_eV_per_atom": 0.06, "unenhanced_sommerfeld_coefficient_mJ_per_K2_per_mol_of_atoms": 0.13, "density_g_per_cm3": 7.56, "volume_Å3_per_atom": 27.26, "magnetic_order": "none", "formation_energy_with_spin_orbit_eV_per_atom": -0.805, "band_gap_with_spin_orbit_eV": 0.0, "states_at_fermi_level_with_spin_orbit_per_eV_per_atom": 0.06, "dimensions_of_bonding": 3, "is_polar": false, "nearest_neighbours_Å": {"La–Au": 3.28, "Sr–Au": 3.28, "Sr–Ge": 3.28}, "neighbours": {"Sr": "4 Au at 3.28 Å, 4 Ge at 3.28 Å and 6 La at 3.79 Å", "La": "4 Au at 3.28 Å, 4 Ge at 3.28 Å and 6 Sr at 3.79 Å", "Au": "4 Sr at 3.28 Å and 4 La at 3.28 Å", "Ge": "4 Sr at 3.28 Å and 4 La at 3.28 Å"}, "shortest_distances_of_other_pairs_Å": {"Au–Ge": 3.79}, "lowest_mixture_of_other_formulas": [{"formula": "SrAu", "space_group": "P2_1/m", "share_of_atoms": 0.385, "formation_energy_eV_per_atom": -0.822, "structure_is_from": "the Materials Project"}, {"formula": "La4Ge3", "space_group": "I-43d", "share_of_atoms": 0.269, "formation_energy_eV_per_atom": -0.974, "structure_is_by_analogy": true}, {"formula": "LaAuGe", "space_group": "P6_3mc", "share_of_atoms": 0.173, "formation_energy_eV_per_atom": -0.977, "structure_is_from": "the Materials Project"}, {"formula": "Sr3La2Ge4", "space_group": "P2_1/c", "share_of_atoms": 0.173, "formation_energy_eV_per_atom": -0.86, "structure_is_by_analogy": true}], "energy_above_that_mixture_meV_per_atom": 83}, "notes_on_the_results": {"notes": ["The states at the Fermi level are averaged over about 0.1 eV. Its bands overlap so little that this average may be what gives it most of them, so they and the Sommerfeld coefficient are only rough.", "The formation energy is relative to fcc Sr (ferromagnetic in r²SCAN, unlike the real metal; the moments lower that metal by about 8 meV per Sr atom), double hcp La, fcc Au and diamond Ge.", "No lower state came from starting with parallel spins.", "It has no gap, as the valence and conduction bands overlap, by at least 0.11 eV.", "With spin–orbit coupling it has no gap, as the valence and conduction bands overlap by at least 0.14 eV. Without it there is none, as they overlap by at least 0.11 eV. The two overlaps come from different k-points, so a change in them needn't all be the coupling's.", "Its bands, in r²SCAN, touch or overlap only slightly, and that functional can close a real gap."]}, "run_times": {"relaxation_and_ground_state": ["The learned potential PET-MAD, first guess at the structure, which DFT may not use (4 atoms): 8 s on 4 vCPUs (AMD EPYC).", "r²SCAN single point, 5 runs (4 atoms): from 4 s (7×7×7 k-mesh, light settings) to 9 s (7×7×7 k-mesh, spin-polarised, light settings) on 4 vCPUs, summing to 35 s.", "r²SCAN relaxation, 2 runs (4 atoms, 4 steps): 7 s (7×7×7 k-mesh) and 23 s (2,000 k-points) on 4 vCPUs.", "r²SCAN single point with band energies, 4 runs (4 atoms, 432 k-points): from 4 s (bands at 6 k-points) to 38 s (bands at 233 k-points) on 4 vCPUs, summing to 62 s.", "r²SCAN single point with density of states (4 atoms, 11×11×11 k-mesh): 8 s on 4 vCPUs (AMD EPYC).", "r²SCAN+SOC single point with density of states (4 atoms, 11×11×11 k-mesh): 25 s on 16 vCPUs (AMD EPYC).", "r²SCAN+SOC single point with band energies (4 atoms, 11×11×11 k-mesh, bands at 10 k-points): 9 s on 16 vCPUs (AMD EPYC).", "Together these used 19 vCPU-minutes."]}}